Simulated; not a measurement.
{"formula": "FeRh4Ge2", "space_group": "R-3m", "property": "surface energy and work function", "of": {"face": "(0 0 0 1)", "termination": "Rh, with Ge at 0.73 Å beneath it as cut"}, "method": {"name": "r²SCAN on a slab", "program": "dft", "known_error": "In our r²SCAN tests on four faces of Fe and Ni, work functions were 0.25 to 1.0 eV too low, and Fe's mean surface energy matched measurement; other magnets' are untested."}, "notes": ["The slab was started in the crystal's magnetic order, and no other was tried at the face.", "The surface stress is rough: in our test on one face of a metal, it went from 0.8 to 1.9 N/m with the mesh and the thickness.", "The moments are sizes, for each element's outermost atoms, however deep those lie. Each is within a sphere whose radius is about 0.4 of its atom's shortest bond, so a change in that bond at the face changes the value by that alone.", "The cut breaks 20.2 Rh–Rh (2.96 Å) and 13.5 Rh–Ge (2.47 Å) bonds per nm², for the two new faces together.", "The slab is bare and stoichiometric. A learned potential (PET-OMat) chose its cut and starting positions, from which r²SCAN relaxed it. A reconstruction may have been missed, and no other thickness was tried.", "The remaining notes are on the crystal's structure and ground state.", "r²SCAN can give a metal moments that are too large, or that the real one lacks, and can choose the wrong order."], "structure": {"cell": {"a": 4.143, "c": 20.378}, "sites": [["Fe", "3a", 0, 0, 0], ["Rh", "6c", 0, 0, 0.1241], ["Rh", "6c", 0, 0, 0.3739], ["Ge", "6c", 0, 0, 0.2451]], "relaxed_in": "r²SCAN", "starting_structure": "a calculated one from the Alexandria database", "slab": {"atoms": 14, "thickness_A": 13.6, "surface_cell": {"a": 4.14, "b": 4.14, "gamma": 120.0}}}, "values": {"surface_energy_J_per_m2": 1.53, "work_function_eV": 4.31, "tensile_surface_stress_averaged_over_directions_N_per_m": 0.0, "outer_atoms_move_out_from_slab_middle_A": {"Rh": -0.11}, "moment_within_spheres_of_topmost_atoms_μB": {"Rh": 0.33, "Fe": 3.33}, "their_moment_within_spheres_in_the_crystal_μB": {"Rh": 0.18, "Fe": 3.33}}, "ground_state": {"method": "r²SCAN", "program": "dft", "energy_above_hull_meV_per_atom": 0, "magnetic_order": "ferromagnetic"}, "run_times": {"this_property": ["The learned potential PET-OMat, first guess at the structure, which DFT may not use (7 atoms): 16 s on 4 vCPUs (AMD EPYC).", "The learned potential PET-OMat, screening and relaxations of candidate slabs, 3 runs (at most 96 atoms): from 28 s (1 face) to 3.1 min (14 faces) on 16 vCPUs, summing to 4.5 min.", "r²SCAN relaxation in a fixed cell, 4 runs (spin-polarised, cell with vacuum): from 23 s (14 atoms, 81 k-points, 4 steps) to 3.4 min (56 atoms, 25 k-points, 4 steps) on 16 vCPUs, summing to 7.0 min.", "r²SCAN single point, 8 runs (spin-polarised): from 19 s (14 atoms, 196 k-points, cell with vacuum) to 7.4 min (56 atoms, 56 k-points, cell with vacuum) on 16 vCPUs, summing to 22 min.", "Together these used 9.0 vCPU-hours.", "These runs were for 4 cuts of its faces together."]}}